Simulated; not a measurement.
{"formula": "TiNbCP", "space_group": "P-6m2", "property": "Bader charges", "method": {"name": "r²SCAN, with Bader's analysis of the density", "program": "our DFT code", "known_error": "In our tests on over 100 crystals, our DFT code's and VASP's mean charges of an element differed by 0.01 e in the median, and by about 0.3 e at most, in perchlorates, where our DFT code's match a calculation with all the electrons."}, "notes": ["Sites are numbered by element in the order of the structure's list, and are given only where an element's atoms differ by 0.05 e or more.", "A Bader charge is not an oxidation state: in a salt it's usually smaller, and in an alloy it also counts how the atoms share the space.", "Our own script averages the atoms' charges, and gives any maximum of the density on a bond between two like atoms of a non-metal or metalloid to those atoms.", "Electrons between the atoms, as in an electride, count as an atom's unless the density has a maximum there."], "values": {"mean_charges_e": {"Ti": 1.64, "Nb": 1.55, "C": -1.9, "P": -1.3}, "charges_of_unlike_sites_e": {"P1": -1.27, "P2": -1.33}, "mean_basin_volumes_Å3": {"Ti": 8.6, "Nb": 12.1, "C": 12.7, "P": 18.8}}, "structure": {"cell": {"a": 3.239, "c": 11.5}, "sites": [["Ti", "2g", 0, 0, 0.3545], ["Nb", "2h", "1/3", "2/3", 0.1509], ["C", "2i", "2/3", "1/3", 0.2579], ["P", "1a", 0, 0, 0], ["P", "1d", "1/3", "2/3", 0.5]], "relaxed_in": "r²SCAN", "starting_structure": "a calculated one from the Open Quantum Materials Database"}, "ground_state": {"method": "r²SCAN", "program": "our DFT code", "energy_above_hull_meV_per_atom": 0, "magnetic_order": "none"}, "run_times": {"this_property": ["Our DFT code, r²SCAN single point with Bader charges (8 atoms, 1,125 k-points): 21 s on 4 vCPUs (AMD EPYC)."]}}